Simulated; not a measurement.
{"formula": "Yb(CO3)(OH)", "space_group": "P2_12_12_1", "property": "magnetic ground state among collinear orders", "method": {"name": "r²SCAN", "program": "dft", "known_error": "On compounds of Ce, Yb and the actinides in our tests, it told rightly whether a magnet has a net moment or is an antiferromagnet in 29 of 41, and gave moments to 30 of 43 that have no magnetic order. Its competing phases and elements may have used any of our builds. Put on one zero, their energies agreed within 0.13 meV per atom in nine of ten, but about one magnetic run in fifty ended in another state."}, "notes": ["The moments are spins alone, and a site's is that within a sphere whose radius is about 0.4 of its atom's shortest bond.", "The values with spin–orbit coupling rest on a further run, with no atom moved and the spins started along c. All the others leave it out.", "r²SCAN binds trivalent Yb too weakly, by about 0.6 eV for each Yb atom beyond its usual error, and divalent YbCl₂ by 0.4, in our tests against measurement. It also puts Yb's filled 4f levels too high, which narrows the gap of a compound of divalent Yb or closes it.", "Beside the open 4f shell of trivalent Ce, Eu or Yb, the gap in r²SCAN usually opens at the 4f levels, and was 4 to 8 times too narrow in our tests on five oxides.", "With spin–orbit coupling a gap in r²SCAN is usually too narrow, so it needn't be nearer the real one than the gap without."], "caution": "Some of these results are doubtful; see the notes after them.", "structure": {"cell": {"a": 4.74, "b": 6.899, "c": 8.535}, "sites": [["Yb", "4a", 0.0298, 0.1209, 0.3347], ["H", "4a", 0.1234, 0.2582, 0.0381], ["C", "4a", 0.0074, 0.046, 0.6656], ["O", "4a", -0.0044, 0.3015, 0.1195], ["O", "4a", 0.0393, 0.4439, 0.7127], ["O", "4a", 0.1919, 0.6178, 0.9176], ["O", "4a", 0.2364, 0.9293, 0.1207]], "relaxed_in": "r²SCAN", "starting_structure": "a guess, made by putting other elements into another crystal's structure, and relaxing or resizing it with learned potentials"}, "values": {"magnetic_order": "ferromagnetic", "kind_of_order_is_decided_in_this_method": false, "net_moment_μB_per_formula_unit": 1.0, "magnetisation_T": 0.17, "site_moments_μB": {"Yb": 0.93}, "with_spin_orbit": {"sizes_of_spin_moments_μB": {"Yb": 0.86}, "net_spin_moment_μB_per_formula_unit": 0.92}, "without_it_on_the_same_k_points": {"sizes_of_spin_moments_μB": {"Yb": 0.93}, "net_spin_moment_μB_per_formula_unit": 1.0}, "list_of_orders": [{"order": "spins opposed in none of the Yb–Yb pairs at 3.75 Å, all at 4.09 Å, none at 4.74 Å and all at 5.04 Å", "energy_meV_per_magnetic_atom": -0.1}, {"order": "spins opposed in none of the Yb–Yb pairs at 3.75 Å, half at 4.09 Å, all at 4.74 Å and half at 5.04 Å", "energy_meV_per_magnetic_atom": -0.1}, {"order": "parallel spins", "energy_meV_per_magnetic_atom": 0}, {"order": "spins opposed in half of the Yb–Yb pairs at 3.75 Å, half at 4.09 Å, all at 4.74 Å and all at 5.04 Å", "energy_meV_per_magnetic_atom": 0.2}]}, "ground_state": {"method": "r²SCAN", "program": "dft", "energy_above_hull_meV_per_atom": 0}, "notes_on_the_results": {"notes": ["By their coarse meshes of k-points, the list's energies can be several meV off.", "The lowest orders that were compared lie within 1 meV per magnetic atom of each other, so in this method the crystal would order only below about 10 K, if at all, unless other pairs of spins couple more strongly.", "The magnetic order is undecided, since the lowest states are too close to rank with confidence. One of them has opposed spins and no net moment, and the values are for another. The pairs that O bridges at over 140° are Yb–O–Yb at 4.74 Å (151°) and 5.04 Å (155°).", "No state is clearly lower than this one, of those found from 13 collinear starts. The list's distances and energies, per Yb, are from rougher runs with fewer k-points, on the structure relaxed from parallel spins. With the full k-points, and relaxed only where that promised a gain, the best other state lies 0.1 meV per Yb lower. That is so slight that parallel spins are shown by convention. The gap depends on the order: in r²SCAN and on the same k-points, another state, with opposed spins and no net moment, has a gap that is 0.07 eV wider. The list leaves out further states, from +0.3 up."]}}